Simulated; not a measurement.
{"formula": "RhAs2", "space_group": "P2_1/c", "property": "point defect", "of": {"defect": "P on As's site", "site": ["As", "4e", 0.1614, 0.1291, 0.8182]}, "method": {"name": "r²SCAN supercell at one k-point, searched from several starting structures in PBEsol, corrected for its size, and set against HSE06's band edges", "program": "VASP 6.6.1, with our DFT code for the band edges and the permittivity, and pydefect 0.10.1 for the correction", "known_error": "This sort of defect wasn't checked systematically, but donors' levels deeper than 0.1 eV were 0.4 eV from measured ones on average, and anion vacancies' 0.6 eV; formation energies were 0.5 eV off for Schottky and Frenkel pairs, nearly all in halides, and a like calculation of neutral oxygen vacancies was 0.8 eV off."}, "notes": ["An electron that might trap itself beside it wasn't sought. Only the nearest neighbours are listed, so longer bonds may be left out."], "caution": "Some of these results are doubtful; see the notes after them.", "values": {"host_band_gap_eV": 0.72, "stable_charges": [0], "transition_levels": [], "formation_energy_with_fermi_level_at_valence_band_top_eV": {"0": 0.04}, "formation_energy_with_fermi_level_in_mid_gap_eV": 0.04, "growth_for_these_energies": {"favours_the_defect": "most", "chemical_potentials_from_elements_at_0_K_eV": {"P": -0.64, "As": -0.38}, "in_equilibrium_with": ["solid RhP₂ from the Materials Project"]}}, "structure": {"cell": {"a": 6.092, "b": 6.106, "c": 6.178, "beta": 114.17}, "sites": [["Rh", "4e", 0.2278, 0.0009, 0.2114], ["As", "4e", 0.1614, 0.1291, 0.8182], ["As", "4e", 0.3434, 0.6274, 0.1311]], "relaxed_in": "r²SCAN", "starting_structure": "a calculated one from the Materials Project"}, "ground_state": {"method": "r²SCAN", "program": "our DFT code", "energy_above_hull_meV_per_atom": 0, "magnetic_order": "none"}, "notes_on_the_results": {"notes": ["Charges from +2 to −2 were calculated, in a supercell of 72 atoms whose images lie 11.3 Å apart. There, at one mean-value k-point, away from Γ, VASP relaxed 14 defect structures with PBEsol, and then, with r²SCAN, the best at each charge that the defect held. A relaxation stops, often at its first step in the second functional, once it is predicted to gain under 4 meV more in the first or 8 meV in the second, and that gain is counted. One that runs out of steps may have up to 50 meV left. The size correction (after Kumagai and Oba) uses a static permittivity of 28 to 30 by axis, from our DFT code's perturbation theory with r²SCAN. That functional gives this crystal a direct gap of only 0.54 eV, so the permittivity is a rough one, from a coarse k-mesh that avoids the points of high symmetry. Of two sites it is on the one that is lowest at a charge of 0, by 0.20 eV in PBEsol. Its other charges were started only there, and on another site its levels may differ.", "Aligned by the mean electrostatic potential, HSE06's valence-band top lies 0.19 eV below r²SCAN's, and its conduction-band bottom 0.11 eV above r²SCAN's, whose gap is 0.43 eV with the supercell's settings. Unless it is said below, a deep level stays put while those edges move, so its depth changes by that edge's shift.", "The defect is neutral at every Fermi level, with no level in the gap.", "At a charge of 0, it has 3 Rh at 2.35 Å and 1 As at 2.40 Å, where As had 3 Rh at 2.43 Å and 1 As at 2.46 Å.", "The remaining notes are on the crystal's structure and ground state.", "An estimate puts this formula's other structure higher. It rests on a stored DFT result in ABINIT's r²SCAN, shifted by a fit to the scale of our DFT code's r²SCAN. Only the shift depends on a structure that a learned potential relaxed.", "In r²SCAN, a gap as narrow as this crystal's is often half the real one, or less."]}, "run_times": {"this_property": ["Our DFT code, r²SCAN single point (12 atoms, 48 k-points): 6 s on 4 vCPUs (AMD EPYC).", "Our DFT code, HSE06 single point with band energies (12 atoms, 72 k-points, bands at 7 k-points): 2.9 min on 16 vCPUs (AMD EPYC).", "Our DFT code, r²SCAN single point with band energies (12 atoms, 96 k-points, bands at 4 k-points): 9 s on 4 vCPUs (AMD EPYC).", "Our DFT code, r²SCAN DFPT permittivity and Born charges with their ground state (12 atoms, 40 k-points): 3.3 min on 16 vCPUs (AMD EPYC).", "Our DFT code, r²SCAN DFPT Γ-point phonons with their ground state (12 atoms, 40 k-points): 11 min on 16 vCPUs (AMD EPYC).", "pydefect, finite-size charge corrections, 12 runs: 2 to 3 s each on 4 vCPUs (AMD EPYC), summing to 35 s.", "Its runs, timed or not, include those on the perfect crystal, and any on an element, but not those behind its hull of competing phases."]}}